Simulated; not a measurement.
{"material": "amorphous Si₀.₇Tm₀.₃O₁.₈₅ on GaN", "family": "amorphous insulators on GaN and silicon carbide", "design": {"channel": "GaN", "host": "Si", "guest": "Tm", "share": 0.3, "nitrogen": 0}, "what": "one periodic stack of amorphous Si₀.₇Tm₀.₃O₁.₈₅ and GaN(0001), with two interfaces", "formula": "Ga120Tm12H18N120O83Si28", "method": "Quenched from the melt with the learned potential PET-MAD, and partly relaxed in r²SCAN (our DFT code) with the channel's inner planes held. The barriers use this stack's line-up, HSE06 edges for the channel, and dielectric-dependent PBE0 edges for the vibrating glass. The channel is two mirrored halves, whose backs are capped with hydrogen and face each other across a gap.", "check_against_measurements": {"summary": "Barriers for holes were compared with 18 photoemission values from three groups, mostly of simple oxides on GaN. A change of insulator within one group's values was 0.63 eV off, against 1.03 eV for predicting no change, but among the metal oxides alone it was hardly better than predicting no change. Barriers for electrons failed the same check (1.6 eV off, no better than no change), and oxynitrides, the interface's own dipole and the other properties are unchecked.", "properties": {"barrier for holes": {"bar": "missed, with an error in a change of 0.63 eV, where 0.5 was allowed and predicting no change gives 1.03", "least_change_taken_as_resolved": "0.65 eV"}}, "failed": {"barrier for electrons": "an error in a change of 1.63 eV, against a bar of 0.50 and 1.60 for predicting no change"}}, "known_limit": "Against 12 measured cases on GaN and SiC, ten of this method's conduction edges were within about 0.8 eV, as often high as low. MgO's was about 3 eV too low, and that of an oxide of Al and Ti 1.5 eV too high. So a change in the barrier for electrons between insulators was no better than predicting none. Where our DFT code holds a lanthanide's 4f shell in the core, it uses pslibrary's PAW files with an added f projector. That projector was set by agreement with VASP, so a repeat in VASP isn't wholly independent.", "caveats": ["The learned potential treated Tm as Lu. DFT has Tm with its 4f shell in the core, so the edges leave out any 4f levels.", "By our own rule, a cell is partly crystallised if its cations' strongest Bragg peak is over half a perfect crystal's. Glassy ones have 0.15 to 0.4 of it, and some lie between.", "The hybrid's gaps of these glasses can miss those of real films by about 2 eV either way. Silica's is 9.9 eV against a measured 8.9 (Afanas'ev and Stesmans, 2000), and MgO's barriers on GaN are 2.3 eV for holes and 0.1 for electrons, against a measured 1.2 and 2.8 (Supardan and colleagues, 2019)."], "against_photoemission": "This very pair wasn't compared. In the check's SiO₂ on GaN, the barrier for holes is within 0.1 eV of the median of 2 series of measurements (whose values span 1.2 eV). This design may miss by another amount.", "quench_ps": 13.8, "partly_crystallised": false, "strongest_bragg_peak_of_the_cations": 0.192, "barriers_ev": {"electrons": 2.436, "holes": 2.527}, "r2scan_gap_at_one_k_point_ev": 2.343, "largest_force_left_ev_angstrom": 0.042, "structure_from_learned_potential": {"lattice_angstrom": [[9.567, 5.524, 0.0], [-9.567, 5.524, 0.0], [0.0, 0.0, 45.856]], "sites_fractional": [["Ga", 0.9988, 0.4982, 0.6051], ["Ga", 0.1598, 0.8312, 0.6121], ["Ga", 0.9919, 0.9925, 0.6144], ["Ga", 0.1791, 0.3277, 0.6101], ["Ga", 0.3368, 0.6649, 0.6108], ["Ga", 0.33, 0.1583, 0.6143], ["Ga", 0.5022, 0.493, 0.6124], ["Ga", 0.6797, 0.8298, 0.6115], ["Ga", 0.497, 0.9914, 0.6136], ["Ga", 0.6654, 0.3287, 0.611], ["Ga", 0.8308, 0.6814, 0.6134], ["Ga", 0.8314, 0.1589, 0.6136], ["N", 0.1665, 0.6656, 0.598], ["N", 0.3325, 0.9912, 0.5987], ["N", 0.1649, 0.1543, 0.597], ["N", 0.3386, 0.5004, 0.5975], ["N", 0.5083, 0.8323, 0.5988], ["N", 0.496, 0.3232, 0.5984], ["N", 0.6605, 0.6578, 0.596], ["N", 0.8356, 0.0044, 0.5964], ["N", 0.665, 0.1618, 0.5994], ["N", 0.8317, 0.502, 0.5987], ["N", 0.999, 0.8324, 0.5965], ["N", 0.0034, 0.3301, 0.6007], ["Ga", 0.1682, 0.6689, 0.5547], ["Ga", 0.3334, 0.9994, 0.556], ["Ga", 0.1662, 0.1628, 0.5554], ["Ga", 0.3352, 0.5005, 0.5551], ["Ga", 0.5026, 0.8343, 0.5558], ["Ga", 0.4982, 0.3315, 0.5557], ["Ga", 0.666, 0.6658, 0.5547], ["Ga", 0.8344, 0.0003, 0.5551], ["Ga", 0.6661, 0.1651, 0.556], ["Ga", 0.8312, 0.5013, 0.5551], ["Ga", 0.9994, 0.8338, 0.5551], ["Ga", 0.0001, 0.3304, 0.5552], ["N", 0.0, 0.5, 0.5413], ["N", 0.1667, 0.8333, 0.5413], ["N", 0.0, 0.0, 0.5413], ["N", 0.1667, 0.3333, 0.5413], ["N", 0.3333, 0.6667, 0.5413], ["N", 0.3333, 0.1667, 0.5413], ["N", 0.5, 0.5, 0.5413], ["N", 0.6667, 0.8333, 0.5413], ["N", 0.5, 0.0, 0.5413], ["N", 0.6667, 0.3333, 0.5413], ["N", 0.8333, 0.6667, 0.5413], ["N", 0.8333, 0.1667, 0.5413], ["Ga", 0.0, 0.5, 0.4986], ["Ga", 0.1667, 0.8333, 0.4986], ["Ga", 0.0, 0.0, 0.4986], ["Ga", 0.1667, 0.3333, 0.4986], ["Ga", 0.3333, 0.6667, 0.4986], ["Ga", 0.3333, 0.1667, 0.4986], ["Ga", 0.5, 0.5, 0.4986], ["Ga", 0.6667, 0.8333, 0.4986], ["Ga", 0.5, 0.0, 0.4986], ["Ga", 0.6667, 0.3333, 0.4986], ["Ga", 0.8333, 0.6667, 0.4986], ["Ga", 0.8333, 0.1667, 0.4986], ["N", 0.1667, 0.6667, 0.4846], ["N", 0.3333, 1.0, 0.4846], ["N", 0.1667, 0.1667, 0.4846], ["N", 0.3333, 0.5, 0.4846], ["N", 0.5, 0.8333, 0.4846], ["N", 0.5, 0.3333, 0.4846], ["N", 0.6667, 0.6667, 0.4846], ["N", 0.8333, 1.0, 0.4846], ["N", 0.6667, 0.1667, 0.4846], ["N", 0.8333, 0.5, 0.4846], ["N", 0.0, 0.8333, 0.4846], ["N", 1.0, 0.3333, 0.4846], ["Ga", 0.1667, 0.6667, 0.4419], ["Ga", 0.3333, 1.0, 0.4419], ["Ga", 0.1667, 0.1667, 0.4419], ["Ga", 0.3333, 0.5, 0.4419], ["Ga", 0.5, 0.8333, 0.4419], ["Ga", 0.5, 0.3333, 0.4419], ["Ga", 0.6667, 0.6667, 0.4419], ["Ga", 0.8333, 1.0, 0.4419], ["Ga", 0.6667, 0.1667, 0.4419], ["Ga", 0.8333, 0.5, 0.4419], ["Ga", 0.0, 0.8333, 0.4419], ["Ga", 1.0, 0.3333, 0.4419], ["N", 0.0, 0.5, 0.428], ["N", 0.1667, 0.8333, 0.428], ["N", 0.0, 0.0, 0.428], ["N", 0.1667, 0.3333, 0.428], ["N", 0.3333, 0.6667, 0.428], ["N", 0.3333, 0.1667, 0.428], ["N", 0.5, 0.5, 0.428], ["N", 0.6667, 0.8333, 0.428], ["N", 0.5, 0.0, 0.428], ["N", 0.6667, 0.3333, 0.428], ["N", 0.8333, 0.6667, 0.428], ["N", 0.8333, 0.1667, 0.428], ["Ga", 0.0, 0.5, 0.3853], ["Ga", 0.1667, 0.8333, 0.3853], ["Ga", 0.0, 0.0, 0.3853], ["Ga", 0.1667, 0.3333, 0.3853], ["Ga", 0.3333, 0.6667, 0.3853], ["Ga", 0.3333, 0.1667, 0.3853], ["Ga", 0.5, 0.5, 0.3853], ["Ga", 0.6667, 0.8333, 0.3853], ["Ga", 0.5, 0.0, 0.3853], ["Ga", 0.6667, 0.3333, 0.3853], ["Ga", 0.8333, 0.6667, 0.3853], ["Ga", 0.8333, 0.1667, 0.3853], ["N", 0.1667, 0.6667, 0.3714], ["N", 0.3333, 1.0, 0.3714], ["N", 0.1667, 0.1667, 0.3714], ["N", 0.3333, 0.5, 0.3714], ["N", 0.5, 0.8333, 0.3714], ["N", 0.5, 0.3333, 0.3714], ["N", 0.6667, 0.6667, 0.3714], ["N", 0.8333, 1.0, 0.3714], ["N", 0.6667, 0.1667, 0.3714], ["N", 0.8333, 0.5, 0.3714], ["N", 0.0, 0.8333, 0.3714], ["N", 1.0, 0.3333, 0.3714], ["H", 0.3333, 1.0, 0.3491], ["H", 0.1667, 0.1667, 0.3491], ["H", 0.3333, 0.5, 0.3491], ["H", 0.5, 0.8333, 0.3491], ["H", 0.6667, 0.6667, 0.3491], ["H", 0.6667, 0.1667, 0.3491], ["H", 0.8333, 0.5, 0.3491], ["H", 0.0, 0.8333, 0.3491], ["H", 1.0, 0.3333, 0.3491], ["Ga", 0.9918, 0.495, 0.0037], ["Ga", 0.1638, 0.8254, 0.998], ["Ga", 0.9924, 0.9965, 0.0025], ["Ga", 0.1569, 0.3304, 0.0024], ["Ga", 0.3338, 0.6716, 0.0011], ["Ga", 0.3243, 0.1656, 0.9995], ["Ga", 0.4923, 0.4964, 0.9982], ["Ga", 0.6635, 0.8373, 0.0001], ["Ga", 0.4986, 0.9994, 0.9986], ["Ga", 0.6639, 0.3311, 0.9975], ["Ga", 0.8231, 0.6607, 0.0001], ["Ga", 0.8326, 0.1667, 0.003], ["N", 0.1617, 0.6633, 0.0144], ["N", 0.326, 0.997, 0.012], ["N", 0.1587, 0.1646, 0.0151], ["N", 0.3282, 0.4993, 0.0132], ["N", 0.499, 0.837, 0.0151], ["N", 0.496, 0.3312, 0.0126], ["N", 0.6566, 0.6644, 0.0129], ["N", 0.8291, 0.9974, 0.0167], ["N", 0.6644, 0.1678, 0.0137], ["N", 0.824, 0.4961, 0.0145], ["N", 0.9978, 0.8281, 0.0126], ["N", 0.9975, 0.3319, 0.017], ["Ga", 0.1665, 0.667, 0.0569], ["Ga", 0.3323, 0.9993, 0.0555], ["Ga", 0.1658, 0.1663, 0.0573], ["Ga", 0.3335, 0.5004, 0.0564], ["Ga", 0.501, 0.8349, 0.0568], ["Ga", 0.5002, 0.3334, 0.0557], ["Ga", 0.665, 0.6666, 0.0559], ["Ga", 0.8326, 0.9994, 0.0578], ["Ga", 0.666, 0.1672, 0.0562], ["Ga", 0.8309, 0.4989, 0.0568], ["Ga", 0.0003, 0.8321, 0.056], ["Ga", 1.0, 0.3327, 0.0583], ["N", 0.0, 0.5, 0.0706], ["N", 0.1667, 0.8333, 0.0706], ["N", 0.0, 0.0, 0.0706], ["N", 0.1667, 0.3333, 0.0706], ["N", 0.3333, 0.6667, 0.0706], ["N", 0.3333, 0.1667, 0.0706], ["N", 0.5, 0.5, 0.0706], ["N", 0.6667, 0.8333, 0.0706], ["N", 0.5, 0.0, 0.0706], ["N", 0.6667, 0.3333, 0.0706], ["N", 0.8333, 0.6667, 0.0706], ["N", 0.8333, 0.1667, 0.0706], ["Ga", 0.0, 0.5, 0.1133], ["Ga", 0.1667, 0.8333, 0.1133], ["Ga", 0.0, 0.0, 0.1133], ["Ga", 0.1667, 0.3333, 0.1133], ["Ga", 0.3333, 0.6667, 0.1133], ["Ga", 0.3333, 0.1667, 0.1133], ["Ga", 0.5, 0.5, 0.1133], ["Ga", 0.6667, 0.8333, 0.1133], ["Ga", 0.5, 0.0, 0.1133], ["Ga", 0.6667, 0.3333, 0.1133], ["Ga", 0.8333, 0.6667, 0.1133], ["Ga", 0.8333, 0.1667, 0.1133], ["N", 0.1667, 0.6667, 0.1272], ["N", 0.3333, 1.0, 0.1272], ["N", 0.1667, 0.1667, 0.1272], ["N", 0.3333, 0.5, 0.1272], ["N", 0.5, 0.8333, 0.1272], ["N", 0.5, 0.3333, 0.1272], ["N", 0.6667, 0.6667, 0.1272], ["N", 0.8333, 1.0, 0.1272], ["N", 0.6667, 0.1667, 0.1272], ["N", 0.8333, 0.5, 0.1272], ["N", 0.0, 0.8333, 0.1272], ["N", 1.0, 0.3333, 0.1272], ["Ga", 0.1667, 0.6667, 0.1699], ["Ga", 0.3333, 1.0, 0.1699], ["Ga", 0.1667, 0.1667, 0.1699], ["Ga", 0.3333, 0.5, 0.1699], ["Ga", 0.5, 0.8333, 0.1699], ["Ga", 0.5, 0.3333, 0.1699], ["Ga", 0.6667, 0.6667, 0.1699], ["Ga", 0.8333, 1.0, 0.1699], ["Ga", 0.6667, 0.1667, 0.1699], ["Ga", 0.8333, 0.5, 0.1699], ["Ga", 0.0, 0.8333, 0.1699], ["Ga", 1.0, 0.3333, 0.1699], ["N", 0.0, 0.5, 0.1839], ["N", 0.1667, 0.8333, 0.1839], ["N", 0.0, 0.0, 0.1839], ["N", 0.1667, 0.3333, 0.1839], ["N", 0.3333, 0.6667, 0.1839], ["N", 0.3333, 0.1667, 0.1839], ["N", 0.5, 0.5, 0.1839], ["N", 0.6667, 0.8333, 0.1839], ["N", 0.5, 0.0, 0.1839], ["N", 0.6667, 0.3333, 0.1839], ["N", 0.8333, 0.6667, 0.1839], ["N", 0.8333, 0.1667, 0.1839], ["Ga", 0.0, 0.5, 0.2265], ["Ga", 0.1667, 0.8333, 0.2265], ["Ga", 0.0, 0.0, 0.2265], ["Ga", 0.1667, 0.3333, 0.2265], ["Ga", 0.3333, 0.6667, 0.2265], ["Ga", 0.3333, 0.1667, 0.2265], ["Ga", 0.5, 0.5, 0.2265], ["Ga", 0.6667, 0.8333, 0.2265], ["Ga", 0.5, 0.0, 0.2265], ["Ga", 0.6667, 0.3333, 0.2265], ["Ga", 0.8333, 0.6667, 0.2265], ["Ga", 0.8333, 0.1667, 0.2265], ["N", 0.1667, 0.6667, 0.2405], ["N", 0.3333, 1.0, 0.2405], ["N", 0.1667, 0.1667, 0.2405], ["N", 0.3333, 0.5, 0.2405], ["N", 0.5, 0.8333, 0.2405], ["N", 0.5, 0.3333, 0.2405], ["N", 0.6667, 0.6667, 0.2405], ["N", 0.8333, 1.0, 0.2405], ["N", 0.6667, 0.1667, 0.2405], ["N", 0.8333, 0.5, 0.2405], ["N", 0.0, 0.8333, 0.2405], ["N", 1.0, 0.3333, 0.2405], ["H", 0.3333, 1.0, 0.2628], ["H", 0.1667, 0.1667, 0.2628], ["H", 0.3333, 0.5, 0.2628], ["H", 0.5, 0.8333, 0.2628], ["H", 0.6667, 0.6667, 0.2628], ["H", 0.6667, 0.1667, 0.2628], ["H", 0.8333, 0.5, 0.2628], ["H", 0.0, 0.8333, 0.2628], ["H", 1.0, 0.3333, 0.2628], ["O", 0.6735, 0.5931, 0.8049], ["O", 0.0362, 0.0762, 0.6529], ["Si", 0.7145, 0.8014, 0.8805], ["Si", 0.6966, 0.9906, 0.7457], ["O", 0.2768, 0.1903, 0.9622], ["O", 0.2603, 0.9561, 0.7065], ["O", 0.8199, 0.2327, 0.8668], ["O", 0.9477, 0.3326, 0.9147], ["Tm", 0.944, 0.8876, 0.7391], ["Si", 0.5629, 0.1707, 0.9383], ["O", 0.8195, 0.8315, 0.6376], ["O", 0.3439, 0.7588, 0.7951], ["O", 0.2645, 0.7259, 0.8464], ["O", 0.3473, 0.0788, 0.8186], ["O", 0.0937, 0.6818, 0.796], ["Tm", 0.6861, 0.5179, 0.9238], ["O", 0.1497, 0.7876, 0.955], ["O", 0.6738, 0.0161, 0.7117], ["Tm", 0.6134, 0.038, 0.8666], ["O", 0.7364, 0.3953, 0.8915], ["Si", 0.044, 0.4053, 0.9433], ["O", 0.0439, 0.5416, 0.8754], ["Si", 0.9826, 0.6445, 0.8775], ["O", 0.0707, 0.9963, 0.908], ["O", 0.9567, 0.4368, 0.9664], ["O", 0.8019, 0.1171, 0.6531], ["Tm", 0.6665, 0.1471, 0.6793], ["O", 0.4859, 0.3674, 0.7419], ["O", 0.8586, 0.0377, 0.9166], ["O", 0.3607, 0.7882, 0.7], ["O", 0.1094, 0.3218, 0.742], ["O", 0.9565, 0.0778, 0.7135], ["O", 0.9544, 0.458, 0.7601], ["Si", 0.6939, 0.4801, 0.6646], ["O", 0.7729, 0.8999, 0.7508], ["Tm", 0.1459, 0.3392, 0.785], ["O", 0.2701, 0.3198, 0.6439], ["Si", 0.4834, 0.752, 0.7829], ["Si", 0.0132, 0.0045, 0.8038], ["O", 0.4442, 0.1727, 0.9189], ["Si", 0.8013, 0.294, 0.8973], ["O", 0.4953, 0.9675, 0.6558], ["Si", 0.9892, 0.7473, 0.6739], ["O", 0.7838, 0.1556, 0.7603], ["O", 0.5749, 0.3218, 0.8123], ["O", 0.2967, 0.3129, 0.9118], ["Si", 0.7113, 0.7444, 0.8175], ["O", 0.1806, 0.7458, 0.7446], ["Si", 0.0178, 0.245, 0.7139], ["O", 0.4939, 0.193, 0.7015], ["O", 0.9222, 0.689, 0.7539], ["O", 0.2935, 0.4597, 0.8656], ["Si", 0.2443, 0.7184, 0.9402], ["O", 0.5921, 0.089, 0.8238], ["O", 0.6838, 0.8913, 0.9618], ["Si", 0.8343, 0.0136, 0.9511], ["Si", 0.8343, 0.3067, 0.7443], ["Si", 0.2747, 0.8128, 0.8757], ["O", 0.0977, 0.9728, 0.777], ["Si", 0.3334, 0.1036, 0.6867], ["O", 0.0009, 0.14, 0.797], ["Si", 0.9706, 0.0481, 0.892], ["O", 0.3286, 0.6861, 0.6496], ["O", 0.6057, 0.8565, 0.8788], ["O", 0.6972, 0.3175, 0.7387], ["O", 0.6799, 0.6956, 0.8518], ["O", 0.1626, 0.5549, 0.9315], ["Si", 0.5811, 0.3382, 0.7213], ["Si", 0.3683, 0.387, 0.8803], ["Si", 0.2058, 0.652, 0.8151], ["O", 0.1045, 0.8371, 0.6499], ["O", 0.8687, 0.862, 0.8095], ["Si", 0.1627, 0.2167, 0.6682], ["O", 0.9143, 0.6375, 0.9092], ["Tm", 0.8177, 0.9456, 0.6762], ["O", 0.3094, 0.7846, 0.9085], ["O", 0.4683, 0.0986, 0.773], ["O", 0.071, 0.6883, 0.6946], ["Tm", 0.6795, 0.482, 0.8483], ["O", 0.602, 0.7948, 0.8081], ["O", 0.6745, 0.4674, 0.6994], ["O", 0.1168, 0.0477, 0.8324], ["O", 0.9265, 0.8239, 0.694], ["O", 0.5023, 0.043, 0.9605], ["O", 0.1425, 0.4853, 0.8163], ["O", 0.1569, 0.347, 0.9574], ["O", 0.3564, 0.1121, 0.6524], ["Tm", 0.4974, 0.443, 0.7825], ["O", 0.0613, 0.1956, 0.8774], ["Tm", 0.278, 0.0725, 0.8928], ["O", 0.5409, 0.8832, 0.7603], ["Si", 0.276, 0.1721, 0.8278], ["O", 0.8042, 0.6439, 0.9608], ["O", 0.9507, 0.9695, 0.9628], ["Si", 0.0212, 0.6309, 0.7623], ["O", 0.886, 0.6248, 0.8501], ["O", 0.8741, 0.1645, 0.9646], ["O", 0.5931, 0.8047, 0.6702], ["O", 0.7333, 0.7285, 0.9093], ["O", 0.5841, 0.5083, 0.6485], ["Si", 0.5184, 0.156, 0.806], ["Si", 0.4494, 0.8062, 0.6692], ["O", 0.1013, 0.3066, 0.6837], ["Tm", 0.0728, 0.3797, 0.8628], ["O", 0.3361, 0.2389, 0.8604], ["Si", 0.2221, 0.7913, 0.7091], ["O", 0.3903, 0.977, 0.872], ["O", 0.893, 0.2915, 0.7124], ["O", 0.8551, 0.6121, 0.6568], ["O", 0.4224, 0.5877, 0.7756], ["O", 0.67, 0.1574, 0.9141], ["O", 0.3573, 0.7391, 0.9641], ["O", 0.5352, 0.4622, 0.884], ["O", 0.3011, 0.2945, 0.8048], ["O", 0.4498, 0.4645, 0.9575], ["Si", 0.3014, 0.331, 0.9469], ["O", 0.6918, 0.3378, 0.6526], ["Tm", 0.9672, 0.8088, 0.9361], ["Tm", 0.2735, 0.9265, 0.7786], ["O", 0.6466, 0.3232, 0.9559], ["O", 0.2404, 0.1756, 0.6938], ["O", 0.8675, 0.9284, 0.8694], ["O", 0.1253, 0.81, 0.878]]}, "structure_after_r2scan": {"lattice_angstrom": [[9.567, 5.524, 0.0], [-9.567, 5.524, 0.0], [0.0, 0.0, 45.856]], "sites_fractional": [["Ga", 0.9998, 0.5001, 0.6054], ["Ga", 0.1626, 0.8336, 0.6115], ["Ga", 0.993, 0.993, 0.6142], ["Ga", 0.1811, 0.3294, 0.6099], ["Ga", 0.3371, 0.6673, 0.6101], ["Ga", 0.3317, 0.1611, 0.6141], ["Ga", 0.5047, 0.495, 0.6126], ["Ga", 0.675, 0.8292, 0.6151], ["Ga", 0.4991, 0.9955, 0.6128], ["Ga", 0.6676, 0.3317, 0.6109], ["Ga", 0.833, 0.6857, 0.6131], ["Ga", 0.8338, 0.1607, 0.6131], ["N", 0.167, 0.667, 0.5976], ["N", 0.3342, 0.9947, 0.5984], ["N", 0.1657, 0.1559, 0.5969], ["N", 0.3404, 0.5025, 0.5976], ["N", 0.5078, 0.8349, 0.5984], ["N", 0.498, 0.3256, 0.5984], ["N", 0.6614, 0.6625, 0.5966], ["N", 0.8333, 0.0019, 0.5972], ["N", 0.6676, 0.1651, 0.5991], ["N", 0.8331, 0.5046, 0.5986], ["N", 0.0018, 0.8342, 0.5961], ["N", 0.0056, 0.3323, 0.6003], ["Ga", 0.1682, 0.669, 0.5546], ["Ga", 0.3336, 0.9998, 0.5559], ["Ga", 0.1662, 0.1629, 0.5553], ["Ga", 0.3356, 0.5009, 0.5551], ["Ga", 0.5034, 0.8348, 0.556], ["Ga", 0.4984, 0.3319, 0.5557], ["Ga", 0.666, 0.6671, 0.5552], ["Ga", 0.8334, 0.9991, 0.5557], ["Ga", 0.6664, 0.1656, 0.5558], ["Ga", 0.8315, 0.5018, 0.5551], ["Ga", 0.9997, 0.834, 0.5549], ["Ga", 0.0004, 0.3308, 0.5553], ["N", 0.0, 0.5, 0.5413], ["N", 0.1667, 0.8333, 0.5413], ["N", 0.0, 0.0, 0.5413], ["N", 0.1667, 0.3333, 0.5413], ["N", 0.3333, 0.6667, 0.5413], ["N", 0.3333, 0.1667, 0.5413], ["N", 0.5, 0.5, 0.5413], ["N", 0.6667, 0.8333, 0.5413], ["N", 0.5, 0.0, 0.5413], ["N", 0.6667, 0.3333, 0.5413], ["N", 0.8333, 0.6667, 0.5413], ["N", 0.8333, 0.1667, 0.5413], ["Ga", 0.0, 0.5, 0.4986], ["Ga", 0.1667, 0.8333, 0.4986], ["Ga", 0.0, 0.0, 0.4986], ["Ga", 0.1667, 0.3333, 0.4986], ["Ga", 0.3333, 0.6667, 0.4986], ["Ga", 0.3333, 0.1667, 0.4986], ["Ga", 0.5, 0.5, 0.4986], ["Ga", 0.6667, 0.8333, 0.4986], ["Ga", 0.5, 0.0, 0.4986], ["Ga", 0.6667, 0.3333, 0.4986], ["Ga", 0.8333, 0.6667, 0.4986], ["Ga", 0.8333, 0.1667, 0.4986], ["N", 0.1667, 0.6667, 0.4846], ["N", 0.3333, 1.0, 0.4846], ["N", 0.1667, 0.1667, 0.4846], ["N", 0.3333, 0.5, 0.4846], ["N", 0.5, 0.8333, 0.4846], ["N", 0.5, 0.3333, 0.4846], ["N", 0.6667, 0.6667, 0.4846], ["N", 0.8333, 1.0, 0.4846], ["N", 0.6667, 0.1667, 0.4846], ["N", 0.8333, 0.5, 0.4846], ["N", 0.0, 0.8333, 0.4846], ["N", 1.0, 0.3333, 0.4846], ["Ga", 0.1667, 0.6667, 0.4419], ["Ga", 0.3333, 1.0, 0.4419], ["Ga", 0.1667, 0.1667, 0.4419], ["Ga", 0.3333, 0.5, 0.4419], ["Ga", 0.5, 0.8333, 0.4419], ["Ga", 0.5, 0.3333, 0.4419], ["Ga", 0.6667, 0.6667, 0.4419], ["Ga", 0.8333, 1.0, 0.4419], ["Ga", 0.6667, 0.1667, 0.4419], ["Ga", 0.8333, 0.5, 0.4419], ["Ga", 0.0, 0.8333, 0.4419], ["Ga", 1.0, 0.3333, 0.4419], ["N", 0.0, 0.5, 0.428], ["N", 0.1667, 0.8333, 0.428], ["N", 0.0, 0.0, 0.428], ["N", 0.1667, 0.3333, 0.428], ["N", 0.3333, 0.6667, 0.428], ["N", 0.3333, 0.1667, 0.428], ["N", 0.5, 0.5, 0.428], ["N", 0.6667, 0.8333, 0.428], ["N", 0.5, 0.0, 0.428], ["N", 0.6667, 0.3333, 0.428], ["N", 0.8333, 0.6667, 0.428], ["N", 0.8333, 0.1667, 0.428], ["Ga", 0.0, 0.5, 0.3853], ["Ga", 0.1667, 0.8333, 0.3853], ["Ga", 0.0, 0.0, 0.3853], ["Ga", 0.1667, 0.3333, 0.3853], ["Ga", 0.3333, 0.6667, 0.3853], ["Ga", 0.3333, 0.1667, 0.3853], ["Ga", 0.5, 0.5, 0.3853], ["Ga", 0.6667, 0.8333, 0.3853], ["Ga", 0.5, 0.0, 0.3853], ["Ga", 0.6667, 0.3333, 0.3853], ["Ga", 0.8333, 0.6667, 0.3853], ["Ga", 0.8333, 0.1667, 0.3853], ["N", 0.1667, 0.6667, 0.3714], ["N", 0.3333, 1.0, 0.3714], ["N", 0.1667, 0.1667, 0.3714], ["N", 0.3333, 0.5, 0.3714], ["N", 0.5, 0.8333, 0.3714], ["N", 0.5, 0.3333, 0.3714], ["N", 0.6667, 0.6667, 0.3714], ["N", 0.8333, 1.0, 0.3714], ["N", 0.6667, 0.1667, 0.3714], ["N", 0.8333, 0.5, 0.3714], ["N", 0.0, 0.8333, 0.3714], ["N", 1.0, 0.3333, 0.3714], ["H", 0.3333, 1.0, 0.3491], ["H", 0.1667, 0.1667, 0.3491], ["H", 0.3333, 0.5, 0.3491], ["H", 0.5, 0.8333, 0.3491], ["H", 0.6667, 0.6667, 0.3491], ["H", 0.6667, 0.1667, 0.3491], ["H", 0.8333, 0.5, 0.3491], ["H", 0.0, 0.8333, 0.3491], ["H", 1.0, 0.3333, 0.3491], ["Ga", 0.9965, 0.4984, 0.0035], ["Ga", 0.1684, 0.8291, 0.9978], ["Ga", 0.996, 0.9994, 0.0023], ["Ga", 0.1606, 0.334, 0.0018], ["Ga", 0.3381, 0.6759, 0.0012], ["Ga", 0.3281, 0.1698, 0.9992], ["Ga", 0.4971, 0.5004, 0.9983], ["Ga", 0.6672, 0.8404, 0.9995], ["Ga", 0.5026, 0.0037, 0.9982], ["Ga", 0.6679, 0.3345, 0.9979], ["Ga", 0.8275, 0.6643, 0.9996], ["Ga", 0.8353, 0.1688, 0.003], ["N", 0.166, 0.6674, 0.0144], ["N", 0.3303, 0.0011, 0.0116], ["N", 0.1624, 0.1684, 0.0147], ["N", 0.3316, 0.5024, 0.0129], ["N", 0.5039, 0.8414, 0.0149], ["N", 0.4997, 0.3344, 0.0126], ["N", 0.6609, 0.6678, 0.0127], ["N", 0.8324, 0.9997, 0.0166], ["N", 0.6677, 0.1707, 0.0138], ["N", 0.8287, 0.4996, 0.0143], ["N", 0.0018, 0.8313, 0.0125], ["N", 0.0007, 0.3344, 0.0167], ["Ga", 0.167, 0.6675, 0.0568], ["Ga", 0.3329, 0.9999, 0.0554], ["Ga", 0.1661, 0.1669, 0.0571], ["Ga", 0.3337, 0.5006, 0.0563], ["Ga", 0.5018, 0.8356, 0.0567], ["Ga", 0.5006, 0.3337, 0.0557], ["Ga", 0.6655, 0.6672, 0.0558], ["Ga", 0.8327, 0.9995, 0.0577], ["Ga", 0.6663, 0.1673, 0.0563], ["Ga", 0.8314, 0.4993, 0.0566], ["Ga", 0.0007, 0.8325, 0.0559], ["Ga", 0.0003, 0.3329, 0.0581], ["N", 0.0, 0.5, 0.0706], ["N", 0.1667, 0.8333, 0.0706], ["N", 0.0, 0.0, 0.0706], ["N", 0.1667, 0.3333, 0.0706], ["N", 0.3333, 0.6667, 0.0706], ["N", 0.3333, 0.1667, 0.0706], ["N", 0.5, 0.5, 0.0706], ["N", 0.6667, 0.8333, 0.0706], ["N", 0.5, 0.0, 0.0706], ["N", 0.6667, 0.3333, 0.0706], ["N", 0.8333, 0.6667, 0.0706], ["N", 0.8333, 0.1667, 0.0706], ["Ga", 0.0, 0.5, 0.1133], ["Ga", 0.1667, 0.8333, 0.1133], ["Ga", 0.0, 0.0, 0.1133], ["Ga", 0.1667, 0.3333, 0.1133], ["Ga", 0.3333, 0.6667, 0.1133], ["Ga", 0.3333, 0.1667, 0.1133], ["Ga", 0.5, 0.5, 0.1133], ["Ga", 0.6667, 0.8333, 0.1133], ["Ga", 0.5, 0.0, 0.1133], ["Ga", 0.6667, 0.3333, 0.1133], ["Ga", 0.8333, 0.6667, 0.1133], ["Ga", 0.8333, 0.1667, 0.1133], ["N", 0.1667, 0.6667, 0.1272], ["N", 0.3333, 1.0, 0.1272], ["N", 0.1667, 0.1667, 0.1272], ["N", 0.3333, 0.5, 0.1272], ["N", 0.5, 0.8333, 0.1272], ["N", 0.5, 0.3333, 0.1272], ["N", 0.6667, 0.6667, 0.1272], ["N", 0.8333, 1.0, 0.1272], ["N", 0.6667, 0.1667, 0.1272], ["N", 0.8333, 0.5, 0.1272], ["N", 0.0, 0.8333, 0.1272], ["N", 1.0, 0.3333, 0.1272], ["Ga", 0.1667, 0.6667, 0.1699], ["Ga", 0.3333, 1.0, 0.1699], ["Ga", 0.1667, 0.1667, 0.1699], ["Ga", 0.3333, 0.5, 0.1699], ["Ga", 0.5, 0.8333, 0.1699], ["Ga", 0.5, 0.3333, 0.1699], ["Ga", 0.6667, 0.6667, 0.1699], ["Ga", 0.8333, 1.0, 0.1699], ["Ga", 0.6667, 0.1667, 0.1699], ["Ga", 0.8333, 0.5, 0.1699], ["Ga", 0.0, 0.8333, 0.1699], ["Ga", 1.0, 0.3333, 0.1699], ["N", 0.0, 0.5, 0.1839], ["N", 0.1667, 0.8333, 0.1839], ["N", 0.0, 0.0, 0.1839], ["N", 0.1667, 0.3333, 0.1839], ["N", 0.3333, 0.6667, 0.1839], ["N", 0.3333, 0.1667, 0.1839], ["N", 0.5, 0.5, 0.1839], ["N", 0.6667, 0.8333, 0.1839], ["N", 0.5, 0.0, 0.1839], ["N", 0.6667, 0.3333, 0.1839], ["N", 0.8333, 0.6667, 0.1839], ["N", 0.8333, 0.1667, 0.1839], ["Ga", 0.0, 0.5, 0.2265], ["Ga", 0.1667, 0.8333, 0.2265], ["Ga", 0.0, 0.0, 0.2265], ["Ga", 0.1667, 0.3333, 0.2265], ["Ga", 0.3333, 0.6667, 0.2265], ["Ga", 0.3333, 0.1667, 0.2265], ["Ga", 0.5, 0.5, 0.2265], ["Ga", 0.6667, 0.8333, 0.2265], ["Ga", 0.5, 0.0, 0.2265], ["Ga", 0.6667, 0.3333, 0.2265], ["Ga", 0.8333, 0.6667, 0.2265], ["Ga", 0.8333, 0.1667, 0.2265], ["N", 0.1667, 0.6667, 0.2405], ["N", 0.3333, 1.0, 0.2405], ["N", 0.1667, 0.1667, 0.2405], ["N", 0.3333, 0.5, 0.2405], ["N", 0.5, 0.8333, 0.2405], ["N", 0.5, 0.3333, 0.2405], ["N", 0.6667, 0.6667, 0.2405], ["N", 0.8333, 1.0, 0.2405], ["N", 0.6667, 0.1667, 0.2405], ["N", 0.8333, 0.5, 0.2405], ["N", 0.0, 0.8333, 0.2405], ["N", 1.0, 0.3333, 0.2405], ["H", 0.3333, 1.0, 0.2628], ["H", 0.1667, 0.1667, 0.2628], ["H", 0.3333, 0.5, 0.2628], ["H", 0.5, 0.8333, 0.2628], ["H", 0.6667, 0.6667, 0.2628], ["H", 0.6667, 0.1667, 0.2628], ["H", 0.8333, 0.5, 0.2628], ["H", 0.0, 0.8333, 0.2628], ["H", 1.0, 0.3333, 0.2628], ["O", 0.7045, 0.6151, 0.8032], ["O", 0.0435, 0.0829, 0.653], ["Si", 0.7329, 0.8148, 0.8795], ["Si", 0.7094, 0.9942, 0.7441], ["O", 0.286, 0.1992, 0.9615], ["O", 0.2725, 0.9624, 0.7065], ["O", 0.8376, 0.2435, 0.8667], ["O", 0.9636, 0.3471, 0.9142], ["Tm", 0.9673, 0.9062, 0.7387], ["Si", 0.579, 0.1823, 0.9384], ["O", 0.8317, 0.8347, 0.6382], ["O", 0.3618, 0.7717, 0.7949], ["O", 0.283, 0.7485, 0.8461], ["O", 0.3689, 0.0975, 0.8177], ["O", 0.1116, 0.6961, 0.7955], ["Tm", 0.6998, 0.5259, 0.9233], ["O", 0.1625, 0.7986, 0.9545], ["O", 0.6888, 0.0133, 0.7094], ["Tm", 0.6296, 0.0487, 0.8671], ["O", 0.7503, 0.4053, 0.8901], ["Si", 0.0644, 0.4242, 0.9419], ["O", 0.0617, 0.5538, 0.8736], ["Si", 0.0007, 0.656, 0.878], ["O", 0.0816, 0.0065, 0.9078], ["O", 0.9802, 0.4556, 0.9655], ["O", 0.8112, 0.1236, 0.6527], ["Tm", 0.6795, 0.1558, 0.6792], ["O", 0.4946, 0.3718, 0.7418], ["O", 0.8696, 0.0477, 0.9164], ["O", 0.378, 0.798, 0.6987], ["O", 0.1228, 0.3393, 0.7408], ["O", 0.9731, 0.0915, 0.713], ["O", 0.9665, 0.4685, 0.7594], ["Si", 0.7049, 0.486, 0.6645], ["O", 0.7886, 0.907, 0.7497], ["Tm", 0.1838, 0.3724, 0.7831], ["O", 0.2786, 0.3218, 0.6431], ["Si", 0.4966, 0.7595, 0.7821], ["Si", 0.0377, 0.0311, 0.803], ["O", 0.4649, 0.1922, 0.9188], ["Si", 0.8175, 0.3067, 0.8969], ["O", 0.5034, 0.9783, 0.6551], ["Si", 0.0012, 0.7536, 0.6739], ["O", 0.7922, 0.1594, 0.7583], ["O", 0.5989, 0.3378, 0.8111], ["O", 0.3147, 0.3255, 0.9112], ["Si", 0.7356, 0.7642, 0.816], ["O", 0.1995, 0.751, 0.744], ["Si", 0.0315, 0.2583, 0.7131], ["O", 0.5036, 0.1987, 0.7013], ["O", 0.9465, 0.7072, 0.7531], ["O", 0.3085, 0.472, 0.8648], ["Si", 0.2597, 0.7329, 0.9397], ["O", 0.612, 0.1041, 0.8242], ["O", 0.6922, 0.8912, 0.9609], ["Si", 0.8413, 0.0193, 0.9509], ["Si", 0.8471, 0.315, 0.7438], ["Si", 0.2925, 0.8319, 0.8761], ["O", 0.1204, 0.9945, 0.7765], ["Si", 0.3435, 0.1099, 0.6864], ["O", 0.0339, 0.171, 0.796], ["Si", 0.9842, 0.0616, 0.8921], ["O", 0.3296, 0.6945, 0.6487], ["O", 0.6182, 0.8628, 0.8788], ["O", 0.7097, 0.3261, 0.7381], ["O", 0.7015, 0.7131, 0.8502], ["O", 0.1812, 0.5714, 0.929], ["Si", 0.5907, 0.3434, 0.7211], ["Si", 0.3863, 0.4033, 0.88], ["Si", 0.2238, 0.6695, 0.8153], ["O", 0.1136, 0.8435, 0.6495], ["O", 0.8902, 0.8902, 0.8084], ["Si", 0.1723, 0.2224, 0.668], ["O", 0.9313, 0.6412, 0.9098], ["Tm", 0.8311, 0.9541, 0.676], ["O", 0.3306, 0.8062, 0.9088], ["O", 0.4903, 0.1092, 0.7729], ["O", 0.0866, 0.6961, 0.694], ["Tm", 0.6997, 0.5011, 0.8479], ["O", 0.6198, 0.8057, 0.8062], ["O", 0.6814, 0.4726, 0.6991], ["O", 0.1394, 0.0697, 0.8318], ["O", 0.9417, 0.8331, 0.694], ["O", 0.514, 0.0515, 0.9598], ["O", 0.1632, 0.5036, 0.816], ["O", 0.1696, 0.3591, 0.9561], ["O", 0.3642, 0.1186, 0.6521], ["Tm", 0.526, 0.4586, 0.7822], ["O", 0.0803, 0.2095, 0.8781], ["Tm", 0.2928, 0.0909, 0.8936], ["O", 0.5525, 0.8851, 0.758], ["Si", 0.2997, 0.1918, 0.8274], ["O", 0.8132, 0.6531, 0.9603], ["O", 0.9607, 0.9792, 0.9625], ["Si", 0.0395, 0.6426, 0.7619], ["O", 0.9057, 0.6427, 0.8507], ["O", 0.8737, 0.1673, 0.9645], ["O", 0.6025, 0.8141, 0.6615], ["O", 0.7605, 0.7431, 0.9076], ["O", 0.5963, 0.5145, 0.6479], ["Si", 0.5392, 0.1701, 0.8057], ["Si", 0.4573, 0.8161, 0.6665], ["O", 0.1147, 0.3174, 0.6828], ["Tm", 0.0851, 0.3877, 0.861], ["O", 0.36, 0.2578, 0.86], ["Si", 0.2378, 0.7979, 0.7086], ["O", 0.406, 0.9961, 0.8719], ["O", 0.903, 0.2999, 0.7114], ["O", 0.867, 0.6159, 0.6577], ["O", 0.4312, 0.5925, 0.7756], ["O", 0.6865, 0.1706, 0.914], ["O", 0.3665, 0.746, 0.9644], ["O", 0.5532, 0.4827, 0.8838], ["O", 0.329, 0.3152, 0.8046], ["O", 0.4613, 0.4733, 0.9574], ["Si", 0.3136, 0.3414, 0.9464], ["O", 0.7002, 0.3426, 0.6525], ["Tm", 0.977, 0.8177, 0.9352], ["Tm", 0.2922, 0.9417, 0.7776], ["O", 0.6635, 0.3333, 0.9563], ["O", 0.2503, 0.1817, 0.6938], ["O", 0.8823, 0.9481, 0.8683], ["O", 0.1406, 0.8227, 0.8793]]}, "definitions": "The barrier for holes is the channel's valence edge less the insulator's, and that for electrons is the insulator's conduction edge less the channel's. By our own rule, the glass's valence edge passes over one filled level for every 20 anions, which in oxides usually puts it 0.2 to 0.7 eV under the highest, and with nitrogen can put it further. Its conduction edge passes over up to as many empty levels that are spread over fewer than ten atoms.", "run_times": ["r²SCAN and HSE06 on the channel's crystal in our DFT code (4 atoms): 11 s on 16 vCPUs (Intel Xeon).", "melt, quench and vibrations of the glass with PET-MAD, 6 runs (114 atoms): 1,681 to 2,098 s each on 4 vCPUs (AMD EPYC, Intel Xeon).", "r²SCAN relaxation of the glass in our DFT code, 6 runs (114 atoms): 259 to 914 s each on 16 vCPUs (AMD EPYC, Intel Xeon).", "levels of the glass in our DFT code, once with HSE06 and twice with dielectric-dependent PBE0, 6 runs (114 atoms): 216 to 539 s each on 16 vCPUs (AMD EPYC, Intel Xeon).", "melt and quench of the insulator on the channel with PET-MAD, 10 runs (291 atoms): 1,097 to 1,828 s each on 16 vCPUs (AMD EPYC, Intel Xeon).", "r²SCAN relaxation of the stack in our DFT code, 10 runs (381 atoms): 463 to 1,417 s each on 16 vCPUs (AMD EPYC, Intel Xeon)."]}